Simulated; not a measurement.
{"formula": "Ag2ZnSiS4", "space_group": "Pc", "property": "Bader charges", "method": {"name": "r²SCAN, with Bader's analysis of the density", "program": "our DFT code", "known_error": "In our tests on over 100 crystals, our DFT code's and VASP's mean charges of an element differed by 0.01 e in the median, and by about 0.3 e at most, in perchlorates, where our DFT code's match a calculation with all the electrons."}, "notes": ["A Bader charge is not an oxidation state: in a salt it's usually smaller, and in an alloy it also counts how the atoms share the space.", "Our own script averages the atoms' charges, and gives any maximum of the density on a bond between two like atoms of a non-metal or metalloid to those atoms.", "The remaining notes are on the crystal's structure and ground state.", "r²SCAN puts Cu's and Ag's filled d levels too high, so such a compound's gap is typically 0.6 to 1.1 eV too narrow, and can close."], "structure": {"cell": {"a": 6.427, "b": 6.551, "c": 10.162, "beta": 128.79}, "sites": [["Ag", "2a", 0, 0.1533, 0], ["Ag", "2a", 0.2337, 0.3202, 0.7472], ["Zn", "2a", 0.7421, 0.3143, 0.2419], ["Si", "2a", 0.4978, 0.1838, 0.4949], ["S", "2a", 0.1528, 0.1996, 0.4813], ["S", "2a", 0.4096, 0.3156, 0.2731], ["S", "2a", 0.6123, 0.1267, 0.0072], ["S", "2a", 0.8165, 0.3403, 0.7187]], "relaxed_in": "r²SCAN", "starting_structure": "a calculated one from the Materials Project"}, "values": {"mean_charges_e": {"Ag": 0.45, "Zn": 0.99, "Si": 2.68, "S": -1.14}, "mean_basin_volumes_Å3": {"Ag": 21.5, "Zn": 13.2, "Si": 5.9, "S": 26.2}}, "ground_state": {"method": "r²SCAN", "program": "our DFT code", "energy_above_hull_meV_per_atom": 0, "magnetic_order": "none"}, "run_times": {"this_property": ["Our DFT code, r²SCAN single point with Bader charges (16 atoms, 120 k-points): 11 s on 16 vCPUs (AMD EPYC)."]}}